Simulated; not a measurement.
{"formula": "NiGeP3", "space_group": "Cc", "property": "orbital make-up of the electronic states", "method": {"name": "r²SCAN, with Löwdin's projections of the states", "program": "our DFT code", "known_error": "In our tests on 61 crystals, our DFT code and VASP agreed within 0.05 eV on a centre and 1 point on a share nine times in ten, but another choice of orbitals often changes a share by 10 to 60% of itself, and typically moves a centre by 0.1 eV, or by 0.3 for an early metal's d and 0.7 for a metal's p."}, "notes": ["Our DFT code projects the states on free atoms' orbitals, made orthogonal by Löwdin's method, and our own script averages over energy, so counts and shares are approximate.", "A shell's centre is the mean energy of the middle 80% of its filled states, over all its element's atoms, and its marks are the means around their 10% and 90% points. Its count includes its share of the bonds, so a formally empty shell has one too.", "Energies are from the Fermi level, and states are counted down to −12 eV, or −17 for Ge 4s, Ge 4p and P 3p. A shell may have gaps between its marks, so its centre is a mean and needn't be a level. Weight in a distant band can pull a mark far out, and the centre too.", "Densities of states are of both spins, and are converged to about 5%, except beside narrow peaks and in dips. Those at the Fermi level are averaged over about 0.1 eV, so beside a steep edge they take in its tail.", "The rest of the states lies in shells that aren't named, such as most elements' outer s, or in no orbital, as between the atoms. Most metals' empty p shells aren't projected on, so their neighbours' counts and shares take in part of that weight."], "values": {"filled_shells": {"Ni 3d": {"electrons_per_atom": 8.8, "centre_eV": -3.16, "lower_mark_eV": -4.9, "upper_mark_eV": -1.8}, "Ge 4s": {"electrons_per_atom": 1.6, "centre_eV": -8.75, "lower_mark_eV": -12.6, "upper_mark_eV": -3.0}, "Ge 4p": {"electrons_per_atom": 2.6, "centre_eV": -4.38, "lower_mark_eV": -10.7, "upper_mark_eV": -1.5}, "P 3p": {"electrons_per_atom": 3.4, "centre_eV": -5.3, "lower_mark_eV": -10.7, "upper_mark_eV": -2.1}}, "states_at_the_fermi_level_per_eV_per_atom": 0.31, "mean_states_per_eV_per_atom_in_ranges_from_the_fermi_level": {"−1.5 to 0 eV": 0.19, "−0.3 to 0 eV": 0.28, "0 to 0.3 eV": 0.32, "0 to 1.5 eV": 0.4}, "shares_at_the_fermi_level_percent": {"Ni 3d": 33, "P 3p": 31, "Ge 4p": 12, "Ge 4s": 7, "the rest": 16}, "states_at_the_fermi_level_per_eV_per_atom_of_its_element": {"Ni 3d": 0.53, "Ge 4s": 0.11, "Ge 4p": 0.2, "P 3p": 0.16}}, "structure": {"cell": {"a": 5.28, "b": 10.638, "c": 6.133, "beta": 111.85}, "sites": [["Ni", "4a", 0, 0.0915, 0], ["Ge", "4a", 0.2243, 0.4352, 0.0814], ["P", "4a", 0.2156, 0.2622, 0.5476], ["P", "4a", 0.2358, 0.0702, 0.4056], ["P", "4a", 0.2644, 0.2325, 0.9191]], "relaxed_in": "r²SCAN", "starting_structure": "a calculated one from the Alexandria database"}, "ground_state": {"method": "r²SCAN", "program": "our DFT code", "energy_above_hull_meV_per_atom": 56, "magnetic_order": "none"}, "notes_on_the_results": {"notes": ["Within 1.5 eV of the Fermi level the density of states, per eV and atom and averaged over about 0.1 eV, is highest (0.52) at +1.35 eV. Within 1.5 eV of the Fermi level it is lowest (0.12) at −0.90 eV."]}, "run_times": {"this_property": ["Our DFT code, r²SCAN single point with density of states (10 atoms, 384 k-points, 2,700-point k-mesh for the density of states): 75 s on 16 vCPUs (AMD EPYC)."]}}